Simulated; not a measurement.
{"formula": "NbBe12", "space_group": "I4/mmm", "property": "relaxed structure and formation energy", "method": {"name": "r²SCAN", "program": "dft", "known_error": "On alloys and other crystals with few anions or none in our tests, it missed measured formation enthalpies by 0.05 eV per atom and volumes by 1.5% on average. Its competing phases and elements may have used one too. Put on one zero, their energies agreed within 0.13 meV per atom in nine of ten, but about one magnetic run in fifty ended in another state."}, "notes": ["A learned potential took the relaxation's first steps, and DFT finished it. No distortion of lower symmetry was looked for, except any that an order of spins or orbitals brings, so the crystal may be unstable against one.", "The hull is built from a list of measured and predicted phases of these elements, in the same method. Most of those were relaxed by a learned potential and then loosely by DFT, which in a few left the potential's cell as it was.", "In our tests the cohesive energies of 22 transition metals missed by 0.4 eV per atom on average, and a compound carries its elements' errors in proportion.", "The states at the Fermi level are averaged over about 0.1 eV.", "A label such as Be1 counts that element's sites, in the structure's order.", "The formation energy is relative to bcc Nb and hcp Be.", "Our list of phases has no other structure of this formula, so none was compared."], "values": {"formation_energy_eV_per_atom": -0.161, "energy_above_hull_meV_per_atom": 0, "cohesive_energy_eV_per_atom": 4.16, "band_gap_eV": 0.0, "states_at_fermi_level_per_eV_per_atom": 0.19, "unenhanced_sommerfeld_coefficient_mJ_per_K2_per_mol_of_atoms": 0.44, "density_g_per_cm3": 2.97, "volume_Å3_per_atom": 8.66, "magnetic_order": "none", "dimensions_of_bonding": 3, "is_polar": false, "nearest_neighbours_Å": {"Be–Be": 2.09, "Nb–Be": 2.58}, "neighbours": {"Nb": "20 Be (4 at 2.58, 8 at 2.63 and 8 at 2.80 Å)", "Be1": "10 Be (2 at 2.09, 4 at 2.12 and 4 at 2.24 Å) and 2 Nb at 2.80 Å [icosahedron]", "Be2": "13 Be at 2.17 to 2.60 Å and 1 Nb at 2.58 Å", "Be3": "10 Be at 2.12 to 2.34 Å and 2 Nb at 2.63 Å [distorted icosahedron]"}, "lowest_mixture_of_other_formulas": [{"formula": "Nb2Be17", "space_group": "R-3m", "share_of_atoms": 0.731, "formation_energy_eV_per_atom": -0.212, "structure_is_from": "the Materials Project"}, {"formula": "Be", "share_of_atoms": 0.269}], "energy_above_that_mixture_meV_per_atom": -6}, "measured": ["Measured: band gap 0 eV (metallic, no gap).", "Measured: density 2.91 g/cm³ (tetragonal, X-ray density).", "Measured: density 2.91 g/cm³ (tetragonal, theoretical density).", "Measured: density 2.92 g/cm³ (X-ray).", "Measured: formation enthalpy -29.8 kcal/mol (298 K).", "Measured: formation enthalpy -125.52 kJ/mol (298.15 K)."], "structure": {"cell": {"a": 7.331, "c": 4.189}, "sites": [["Nb", "2a", 0, 0, 0], ["Be", "8f", 0.25, 0.25, 0.25], ["Be", "8i", 0.3522, 0, 0], ["Be", "8j", 0.2828, 0.5, 0]], "relaxed_in": "r²SCAN", "before_relaxation": {"source": "a calculated one from the Materials Project", "space_group": "I4/mmm", "cell": {"a": 7.34, "c": 4.201}, "sites": [["Nb", "2a", 0, 0, 0], ["Be", "8f", 0.25, 0.25, 0.25], ["Be", "8i", 0.3521, 0, 0], ["Be", "8j", 0.2823, 0.5, 0]]}}, "notes_on_the_results": {"notes": ["The relaxed crystal is itself among the listed phases, one from the Materials Project, and the Materials Project or the COD lists a sample in its space group.", "No lower state came from starting with parallel or opposed spins."]}, "run_times": {"relaxation_and_ground_state": ["r²SCAN single point, 6 runs (13 atoms): from 5 s (320 k-points, light settings) to 9 s (768 k-points) on 4 vCPUs (AMD EPYC), summing to 43 s.", "r²SCAN single point, 3 runs (26 atoms, spin-polarised, light settings): from 5 s (180 k-points) to 7 s (160 k-points) on 16 vCPUs (AMD EPYC), summing to 18 s.", "r²SCAN relaxation, 2 runs (13 atoms, 5 steps): 5 s (320 k-points) and 7 s (768 k-points) on 16 vCPUs (AMD EPYC).", "r²SCAN single point with band energies (13 atoms, 384 k-points, bands at 195 k-points): 7 s on 16 vCPUs (AMD EPYC).", "Together these used 13 vCPU-minutes."]}}